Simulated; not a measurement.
{"formula": "Sc3Rh5Si2", "space_group": "P4/mbm", "property": "relaxed structure and formation energy", "method": {"name": "r²SCAN", "program": "dft", "known_error": "On alloys and other crystals with few anions or none in our tests, it missed measured formation enthalpies by 0.05 eV per atom and volumes by 1.5% on average. Its competing phases and elements may have used any of our builds. Put on one zero, their energies agreed within 0.13 meV per atom in nine of ten, but about one magnetic run in fifty ended in another state."}, "notes": ["A learned potential took the relaxation's first steps, and DFT finished it. No distortion of lower symmetry was looked for, except any that an order of spins or orbitals brings, so the crystal may be unstable against one.", "The hull is built from a list of measured and predicted phases of these elements, in the same method. Most of those were relaxed by a learned potential and then loosely by DFT, which in a few left the potential's cell as it was.", "In our tests the cohesive energies of 22 transition metals missed by 0.4 eV per atom on average, and a compound carries its elements' errors in proportion.", "The states at the Fermi level are averaged over about 0.1 eV.", "A label such as Sc1 counts that element's sites, in the structure's order.", "The formation energy is relative to hcp Sc (ferromagnetic in r²SCAN, unlike the real metal; the moments lower that metal by about 40 meV per Sc atom), fcc Rh and diamond Si.", "Our list of phases has no other structure of this formula, so none was compared."], "values": {"formation_energy_eV_per_atom": -1.07, "energy_above_hull_meV_per_atom": 3, "cohesive_energy_eV_per_atom": 5.93, "band_gap_eV": 0.0, "states_at_fermi_level_per_eV_per_atom": 0.26, "unenhanced_sommerfeld_coefficient_mJ_per_K2_per_mol_of_atoms": 0.6, "density_g_per_cm3": 7.52, "volume_Å3_per_atom": 15.58, "magnetic_order": "none", "dimensions_of_bonding": 3, "is_polar": false, "nearest_neighbours_Å": {"Rh–Si": 2.35, "Sc–Si": 2.72, "Sc–Rh": 2.75}, "neighbours": {"Sc1": "8 Rh at 2.75 Å and 6 Sc (2 at 3.42 and 4 at 3.53 Å)", "Sc2": "3 Si (1 at 2.72 and 2 at 2.88 Å), 10 Rh (2 at 2.89, 4 at 3.01 and 4 at 3.08 Å) and 4 Sc (2 at 3.42 and 2 at 3.53 Å)", "Rh1": "4 Si at 2.41 Å, 4 Rh at 2.81 Å and 4 Sc at 2.89 Å", "Rh2": "2 Si at 2.35 Å (93° apart), 6 Sc (2 at 2.75, 2 at 3.01 and 2 at 3.08 Å) and 4 Rh (1 at 2.81, 1 at 2.90 and 2 at 3.04 Å)", "Si": "6 Rh (4 at 2.35 and 2 at 2.41 Å) and 3 Sc (1 at 2.72 and 2 at 2.88 Å)"}, "shortest_distances_of_other_pairs_Å": {"Si–Si": 3.41}, "lowest_mixture_of_other_formulas": [{"formula": "ScRh4Si2", "space_group": "Pnma", "share_of_atoms": 0.467, "formation_energy_eV_per_atom": -1.029, "structure_is_from": "OQMD"}, {"formula": "ScRh", "space_group": "Pm-3m", "share_of_atoms": 0.333, "formation_energy_eV_per_atom": -1.075, "structure_is_from": "the Materials Project"}, {"formula": "ScRhSi", "space_group": "Pnma", "share_of_atoms": 0.2, "formation_energy_eV_per_atom": -1.174, "structure_is_from": "the Materials Project"}], "energy_above_that_mixture_meV_per_atom": 3}, "structure": {"cell": {"a": 9.541, "c": 3.423}, "sites": [["Sc", "2a", 0, 0, 0], ["Sc", "4g", 0.1723, 0.6723, 0], ["Rh", "2c", 0, 0.5, 0.5], ["Rh", "8j", 0.071, 0.214, 0.5], ["Si", "4g", 0.3738, 0.8738, 0]], "relaxed_in": "r²SCAN", "before_relaxation": {"source": "a calculated one from the Alexandria database", "space_group": "P4/mbm", "cell": {"a": 9.592, "c": 3.45}, "sites": [["Sc", "2a", 0, 0, 0], ["Sc", "4g", 0.172, 0.672, 0], ["Rh", "2c", 0, 0.5, 0.5], ["Rh", "8j", 0.0705, 0.213, 0.5], ["Si", "4g", 0.3728, 0.8728, 0]]}}, "notes_on_the_results": {"notes": ["The relaxed crystal is itself among the listed phases, one from Alexandria.", "No lower state came from starting with parallel spins."]}, "run_times": {"relaxation_and_ground_state": ["The learned potential PET-MAD, first guess at the structure, which DFT may not use (20 atoms): 11 s on 4 vCPUs (AMD EPYC).", "r²SCAN single point, 4 runs (20 atoms): from 14 s (108 k-points, light settings) to 26 s (108 k-points, spin-polarised, light settings) on 4 vCPUs (AMD EPYC), summing to 88 s.", "r²SCAN single point (20 atoms, 288 k-points): 13 s on 16 vCPUs (AMD EPYC).", "r²SCAN relaxation, 2 runs (20 atoms): 10 s (112 k-points, 5 steps) and 19 s (288 k-points, 4 steps) on 16 vCPUs (AMD EPYC).", "r²SCAN single point with band energies (20 atoms, 144 k-points, bands at 102 k-points): 21 s on 16 vCPUs (AMD EPYC).", "Together these used 23 vCPU-minutes."]}}